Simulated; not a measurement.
{"material": "amorphous Zn₇₅Si₁₇Sn₈ oxide", "nominal_atomic_percent": {"O": 55.56, "Si": 7.56, "Sn": 3.56, "Zn": 33.33}, "how_its_cells_were_made": "The learned potential PET-MAD-S 1.6 cooled 6 melts of about 99 atoms (starting temperature 2500 to 3500 K) at 54 to 77 K/ps, with its pressure corrected to DFT's, to 45% of their starting temperature, and then to 300 K in a few ps. VASP, in r²SCAN+rVV10 without spin, then relaxed each glass's atoms and volume at 0 K. Springs kept the hot anions from pairing. So fast a quench leaves more disorder than a real glass has, and the composition may really crystallise or unmix.", "cell": "Number 4 of 6. One cell's values scatter about the glass's.", "atoms_in_the_cell": {"O": 55, "Si": 8, "Sn": 3, "Zn": 33}, "structure": {"method": "A learned potential's quench, last relaxed in r²SCAN+rVV10 by our DFT code.", "cubic_cell_side_angstrom": 10.715, "positions_angstrom": {"O": [[10.05, 9.03, 2.99], [6.91, 0.68, 6.46], [4.62, 8.44, 5.62], [5.23, 7.21, 2.97], [3.24, 1.97, 4.05], [2.1, 7.02, 4.39], [7.02, 0.26, 9.92], [8.19, 2.37, 0.5], [10.7, 2.48, 5.26], [7.04, 9.61, 4.4], [4.53, 2.77, 6.5], [7.05, 4.19, 6.91], [10.33, 3.77, 8.21], [0.55, 10.06, 8.24], [7.13, 9.35, 1.6], [6.66, 5.33, 1.09], [2.03, 5.24, 7.03], [7.98, 1.5, 4.2], [3.02, 6.99, 9.81], [4.96, 9.15, 8.16], [4.87, 5.41, 5.72], [8.47, 3.88, 2.88], [2.85, 2.4, 0.97], [5.3, 5.55, 8.39], [1.41, 8.61, 0.49], [4.2, 1.86, 9.49], [1.3, 0.4, 1.69], [3.48, 10.66, 6.57], [10.67, 5.46, 0.26], [4.35, 9.73, 0.43], [0.13, 5.72, 3.25], [9.16, 7.65, 0.34], [10.56, 7.84, 5.93], [6.86, 6.81, 6.63], [0.02, 7.15, 8.93], [8.48, 5.75, 9.3], [5.84, 1.71, 1.56], [1.61, 2.0, 7.41], [9.73, 4.87, 5.85], [2.09, 4.4, 4.46], [3.74, 9.66, 3.09], [6.35, 7.79, 9.93], [9.02, 1.46, 8.79], [8.3, 9.01, 8.44], [0.58, 2.81, 2.31], [4.7, 4.08, 0.23], [0.53, 2.15, 10.46], [9.16, 10.4, 5.83], [2.6, 5.72, 2.12], [1.36, 10.69, 4.77], [2.52, 4.0, 9.53], [4.98, 3.98, 3.23], [9.29, 10.55, 0.19], [7.99, 6.93, 3.93], [2.57, 8.3, 7.36]], "Si": [[3.92, 9.1, 6.92], [3.57, 3.11, 10.35], [8.43, 1.09, 10.26], [7.76, 0.16, 5.12], [1.73, 5.7, 3.51], [5.97, 5.46, 6.9], [9.74, 6.51, 10.04], [1.26, 1.9, 1.16]], "Sn": [[3.96, 3.8, 4.91], [7.83, 9.05, 10.5], [0.74, 3.77, 6.57]], "Zn": [[0.27, 1.28, 8.75], [6.61, 8.17, 7.93], [7.53, 5.61, 2.72], [4.74, 5.52, 2.01], [4.29, 2.28, 2.46], [10.61, 9.44, 4.72], [1.19, 1.78, 3.95], [8.81, 4.81, 7.61], [1.34, 0.09, 6.65], [1.58, 8.48, 9.18], [1.86, 6.71, 0.65], [6.48, 3.43, 0.69], [9.69, 6.51, 4.77], [3.36, 0.07, 4.56], [2.7, 9.78, 1.43], [6.34, 7.68, 4.83], [5.28, 0.62, 10.68], [6.57, 5.87, 9.95], [3.28, 5.55, 8.53], [1.58, 6.98, 6.3], [8.39, 0.07, 7.65], [9.15, 3.34, 4.59], [5.35, 9.04, 2.1], [10.01, 8.52, 7.63], [6.4, 2.44, 6.65], [3.52, 1.64, 7.67], [7.64, 1.98, 2.42], [0.6, 4.02, 9.78], [4.43, 8.27, 9.88], [8.22, 8.69, 3.01], [3.7, 7.88, 3.97], [10.16, 4.4, 1.98], [10.64, 9.58, 1.31]]}}, "density": {"method": "The volume that VASP's r²SCAN+rVV10 gave after the learned potential's quench.", "known_error": "It was 4% from the measured density (root mean square) in 45 oxide glasses and dense films.", "g_per_cm3": 4.88}, "thermal_conductivity": {"method": "Calculated by the harmonic theory of Allen and Feldman, in r²SCAN+rVV10 without spin, by our plane-wave PAW DFT code. That relaxed the cell's atoms again at its volume, to 0.003 eV/Å, and found its force constants by perturbation theory, at 500 eV and Γ. They were interpolated to 4×4×4 wavevectors, with the long-ranged forces of the Born charges. A mode's diffusivity sums its couplings to the others by the heat flux, and we gave that sum's delta function a Gaussian's standard deviation of 1.1 meV, which is four spacings of the lower half of the modes. The modes have Bose–Einstein statistics, and the structure is frozen at every temperature. Anharmonicity, the long free paths of sound waves, any electrons' heat and a film's interfaces are left out.", "known_error": "It usually reads low, and it failed its check on films. For about 55 bulk oxide glasses at room temperature, it gave a median 0.8 of the measured value, and 0.65 to 1.1 for eight in ten. About a quarter of those were measured as diffusivities, which we multiplied by our own heat capacities. For 19 oxide and nitride films the median was 0.8 too, but that range was 0.5 to 1.6, and it predicted the changes between one laboratory's films no better than assuming none. In–Zn and In–Ga–Zn oxides read 0.45 to 0.75, and no oxide of Hf or Zr could be checked. Other temperatures are nearly unchecked, and the cold values can be much lower still, as Si₃N₄'s was at 100 K.", "at_300_k_w_per_m_k": 0.661, "along_x_y_and_z_at_300_k_w_per_m_k": [0.625, 0.638, 0.72], "by_temperature_w_per_m_k": {"100 K": 0.413, "150 K": 0.518, "200 K": 0.585, "250 K": 0.63, "300 K": 0.661, "400 K": 0.7, "500 K": 0.722, "600 K": 0.735}}, "dielectric_response": {"method": "Perturbation theory in r²SCAN+rVV10 by our DFT code, on a shifted 2×2×2 mesh, with the ions' part from the harmonic modes at Γ. One soft mode can dominate that part in a cell.", "known_error": "These weren't themselves checked against measurements. In 356 oxide cells both constants were a median 2% above those of a method in VASP, whose static constant erred by about 25% against measured oxides. That one was 1.6 to 1.8 times too high for five of nine films with much La or Zr, and only 0.4 to 0.6 of the four highest measured constants, those of Nb₂O₅, SrTa₂O₆, LaLuO₃ and a bismuth borate.", "electronic_dielectric_constant": 3.52, "static_dielectric_constant": 10.2, "mean_born_charges_e": {"O": -1.91, "Si": 3.15, "Sn": 3.7, "Zn": 2.08}}, "run_times": ["r²SCAN+rVV10 relaxation, perturbation theory with a field and Allen–Feldman sums in our DFT code (99 atoms): 613 s on 16 vCPUs (AMD EPYC)."]}